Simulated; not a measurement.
{"formula": "Y2CuAuAl6", "space_group": "P4mm", "property": "Mössbauer parameters", "of": {"nucleus": "197Au"}, "method": {"name": "r²SCAN", "program": "dft", "known_error": "Those of linear gold(I) were 11 to 38% too small, and those of square-planar gold(III) up to 1.9 mm/s off, most of all where the measured one is near zero."}, "notes": ["Spin–orbit coupling is left out, which can move the gradients at and beside Au. In our tests it moved some heavy elements' by next to nothing, and Bi's in Bi₂Se₃ by over half.", "The line was fitted to shifts from −1.47 to +2.45 mm/s, so one outside that range may be further off."], "structure": {"cell": {"a": 4.148, "c": 10.906}, "sites": [["Y", "1a", 0, 0, 0], ["Y", "1b", 0.5, 0.5, 0.4854], ["Cu", "1a", 0, 0, 0.3635], ["Au", "1b", 0.5, 0.5, 0.8676], ["Al", "1a", 0, 0, 0.578], ["Al", "1b", 0.5, 0.5, 0.092], ["Al", "2c", 0.5, 0, 0.2456], ["Al", "2c", 0.5, 0, 0.732]], "relaxed_in": "r²SCAN", "starting_structure": "a guess, made by putting other elements into another crystal's structure, and relaxing or resizing it with learned potentials"}, "values": {"sites": {"Au": {"isomer_shift_mm_per_s": null, "quadrupole_splitting_mm_per_s": -0.24, "Vzz_1e21_V_per_m2": -2.3, "asymmetry": 0, "Vzz_axis": "along c (towards a neighbouring Al)"}}}, "ground_state": {"method": "r²SCAN", "program": "dft", "energy_above_hull_meV_per_atom": 1, "magnetic_order": "none"}, "notes_on_the_results": {"notes": ["The parameters are for atoms at rest. Velocities are for the γ ray of 77.3 keV. The splitting has the sign of eQVzz, for the ground level's tabulated quadrupole moment Q of +547 mb (Stone, IAEA, INDC(NDS)-0833, 2021).", "At Au the isomer shift comes out as +5.24 mm/s.", "By Löwdin's projections in the DFT code, Au's d orbitals hold 9.54 electrons, and dxy + dx²−y² − (dxz + dyz)/2 − dz² is +0.02, with z along the axis of Vzz. These counts move charge from anions to cations, so they compare only between sites with like neighbours, and to about 0.03 electron. A positive imbalance makes Vzz more positive, but uneven p orbitals, which aren't counted, often outweigh it.", "The isomer shift is against a source in Pt, from the density at the nucleus by a straight line that is fitted to the measured shifts of 12 sites. It misses those by nearly a fifth of their range, so the shift isn't given as a value."]}, "run_times": {"this_property": ["r²SCAN single point with electric field gradients (10 atoms, 2,000 k-points): 64 s on 4 vCPUs (Intel Xeon).", "r²SCAN single point with electric field gradients on a coarser k-mesh as a check (10 atoms, 968 k-points): 50 s on 4 vCPUs (Intel Xeon).", "r²SCAN single point (10 atoms, 432 k-points): 21 s on 4 vCPUs (AMD EPYC).", "Together these used 9.0 vCPU-minutes."]}}